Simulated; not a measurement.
{"material": "amorphous SiO₂/largely crystalline HfO₂ with an oxide layer of 50% Mg and 50% W, at 3.6×10¹⁴ cations/cm²", "family": "thinner and thicker dipole layers between amorphous silica and largely crystalline hafnia", "design": {"dopant": "Mg", "codopant": "W", "share": 50, "cations": 4}, "added_cations_1e14_per_cm2": {"Mg": 1.81, "W": 1.81}, "method": "Learned potentials made this structure. NEP89 quenched the two films, and PET-MAD relaxed them, and then, with every mass set to 25 u, melted the middle of the stack at 5000 K, held it at 3200 K for 4.5 ps, cooled it to 1400 K in 9 ps and then to 100 K, and relaxed it. r²SCAN at 500 eV (PAW, Γ point, dipole correction) then relaxed it for up to 12 steps, towards 0.12 eV/Å. Atoms tagged 0 stayed where the potentials put them, and those tagged 2 moved as one body. The undoped stacks' and crystalline oxides' values were calculated beforehand in the DFT code, with the same PAW files. A threshold shift is the vacuum step of a blank, which is the same stack with a layer of HfO₂, less this stack's. The blank's layer has as many cations as this one. What HSE06 adds to the blank is taken from a blank with eight. No cell was tested for whether bonds still join the silica to the hafnia.", "check_against_measurements": "At this dose the method failed its check. With La, Al and Y, mean shifts from the blank were 0.165 V off, where predicting no shift gives 0.166, though the three came out in the measured order. From the stack with no layer, which wasn't the check's zero, they were 0.05 V off. The measured values were interpolated or scaled from other doses, and the other elements and quantities are unchecked at this one. Measured with Mg alone, in other stacks: −0.2 V (Ritzenthaler et al., ICICDT 2015) and −0.5 V (Sato et al., VLSI Symposium 2008), both at unknown doses. No measured shift was compared for W.", "limits": "There is no silicon channel, gate metal or fixed charge, and the layer was put at the interface by hand. The potentials have no explicit long-range electrostatics. PET-MAD's energies favour large dipoles more than r²SCAN's do, so it probably exaggerates differences between layers. The slab's free faces can set its gap. The melt's height is fixed by an assumed volume for each oxide, which the added thickness mostly repeats.", "note": "This is one small glass. Its step scatters from glass to glass by 0.6 to 1.2 V, depending on the layer, so only the mean of many is a prediction. A state's shares are as the DFT code divides it among the atoms, and another division would give other shares.", "zero_of_the_shifts": "The blank only adds HfO₂ to HfO₂, which should shift nothing, yet its vacuum step lies 0.21 ± 0.05 V from that of the stack with no layer, for an unknown cause. So the zero of these shifts is unsure by about that much, and those from the blank were mostly more negative than the measured ones.", "threshold_shift_of_all_cells_V": {"mean": -0.209, "standard_error": 0.069, "cells": 128, "mean_from_the_stack_with_no_layer": 0.004}, "r2SCAN": {"vacuum_step_hafnia_less_silica_eV": -0.294, "slab_gap_eV": 3.026, "highest_filled_state_shares": {"O": 0.94, "Si": 0.0, "Hf": 0.05, "Mg": 0.01, "W": 0.0}, "lowest_empty_state_shares": {"O": 0.39, "Si": 0.01, "Hf": 0.08, "Mg": 0.0, "W": 0.52}, "threshold_shift_V": -0.665, "largest_force_left_eV_per_angstrom": 0.151, "dopants": {"Mg": {"effective_coordination_number": 4.41, "oxygen_bond_angstrom": 2.014, "share_of_its_oxygens_on_Si": 0.4, "share_of_its_oxygens_on_Hf": 0.5}, "W": {"effective_coordination_number": 4.32, "oxygen_bond_angstrom": 1.819, "share_of_its_oxygens_on_Si": 0.1, "share_of_its_oxygens_on_Hf": 0.6}}, "Si_O_Si_bridges": 45, "oxygens_on_one_Si": 6, "O_O_bonds": 0}, "structure_from_the_learned_potentials": {"cell_angstrom": [10.5, 10.5, 28.0], "elements": "O O O Si O O Si Si O O O O O O Si O O Si Si O O O Si O O Si Si Si Si O O O Si Si O O O O O O O O O Si O Si O O O O O O Si Si Si O Si O Si O Si O O Si O Si Si O O O O O O O Hf O O O Hf O O O Hf O O O O Hf Hf Hf O Hf Hf Hf O Hf Hf O Hf O Hf Hf O O O Hf Hf O O O O O Hf O O O Hf O O O Hf Hf O Hf O Hf Hf O O O O O O O O O Hf O O O O O O O Mg Mg O O O O O O W O W O", "tags": "001010111011001110000110000011110101011110001100110011000111111100001100212122211211121222112121112111212212211112122212222121111112221122221212111111111111", "positions_angstrom": [[1.993, 1.491, 9.032], [4.124, 2.274, 7.635], [2.96, 9.272, 12.898], [9.264, 4.665, 6.111], [8.584, 9.03, 10.256], [5.684, 2.677, 5.604], [4.758, 10.4, 9.7], [3.97, 4.557, 11.059], [8.188, 1.053, 10.374], [8.797, 4.752, 7.666], [7.21, 7.851, 12.179], [0.296, 5.598, 9.447], [2.145, 7.383, 8.095], [10.11, 0.345, 8.788], [6.637, 5.856, 10.253], [1.625, 0.978, 12.494], [3.545, 3.7, 9.756], [0.971, 0.713, 8.025], [4.201, 2.12, 6.029], [4.209, 0.537, 5.667], [8.827, 8.846, 6.12], [4.508, 3.404, 12.098], [8.677, 10.388, 9.378], [0.707, 1.694, 6.742], [6.186, 9.282, 6.1], [2.077, 8.446, 6.863], [9.853, 7.606, 6.43], [4.667, 9.713, 6.488], [5.246, 1.98, 11.672], [6.784, 2.176, 12.15], [8.182, 5.757, 10.939], [6.601, 4.643, 9.175], [0.854, 7.152, 9.06], [9.649, 5.089, 10.484], [7.365, 2.613, 7.734], [5.225, 5.594, 11.015], [4.688, 10.034, 8.077], [3.337, 10.222, 10.534], [1.79, 7.026, 13.227], [1.258, 7.562, 10.604], [0.692, 2.812, 14.294], [10.065, 7.369, 8.057], [2.804, 2.816, 5.456], [7.881, 3.848, 8.652], [5.138, 1.473, 10.12], [0.33, 1.474, 13.411], [1.689, 9.894, 7.467], [1.978, 3.761, 7.733], [10.461, 5.586, 11.894], [6.649, 7.323, 9.626], [3.549, 8.567, 6.187], [7.71, 10.076, 8.124], [2.993, 0.128, 12.102], [1.442, 6.396, 11.798], [2.926, 2.761, 8.602], [8.186, 3.61, 5.438], [1.425, 3.113, 6.348], [5.922, 9.586, 10.472], [8.17, 1.271, 11.992], [7.986, 2.301, 14.622], [7.092, 8.479, 10.736], [9.632, 1.906, 12.386], [6.269, 9.559, 17.683], [2.667, 8.201, 14.061], [9.304, 6.249, 5.694], [7.235, 2.443, 6.112], [7.643, 9.903, 6.513], [7.726, 0.898, 5.822], [9.01, 3.684, 9.886], [2.639, 5.35, 11.488], [0.268, 4.088, 5.777], [0.856, 7.983, 5.879], [8.118, 4.679, 22.51], [7.804, 4.29, 16.64], [1.574, 2.926, 22.134], [9.372, 1.221, 18.803], [8.116, 1.18, 22.505], [0.103, 9.927, 20.748], [9.489, 8.177, 21.035], [0.646, 5.387, 15.414], [6.694, 8.727, 15.139], [0.101, 2.928, 20.746], [0.286, 7.317, 15.846], [9.464, 7.931, 14.278], [9.392, 4.746, 18.946], [2.826, 9.934, 20.55], [3.825, 8.056, 18.944], [1.575, 9.927, 22.136], [1.575, 6.426, 22.13], [6.826, 6.427, 22.138], [8.895, 10.13, 16.545], [2.99, 2.932, 18.364], [4.241, 8.179, 21.032], [2.744, 9.68, 18.359], [2.869, 8.179, 22.502], [8.028, 10.05, 18.398], [5.502, 4.849, 17.326], [5.715, 4.24, 15.02], [6.822, 2.926, 22.134], [2.871, 3.815, 15.139], [8.356, 9.532, 14.594], [10.5, 0.944, 16.717], [0.426, 1.178, 22.562], [9.224, 6.82, 16.828], [2.869, 4.676, 22.5], [9.489, 1.177, 21.034], [5.286, 0.874, 17.109], [5.678, 8.181, 22.562], [5.351, 2.926, 20.744], [1.872, 2.056, 16.841], [10.003, 2.911, 16.78], [1.439, 7.566, 17.598], [5.232, 8.126, 16.304], [2.827, 6.429, 20.546], [1.796, 4.488, 17.636], [5.353, 6.429, 20.748], [4.236, 1.176, 21.034], [0.428, 4.68, 22.56], [4.594, 2.946, 17.195], [8.077, 9.928, 20.551], [6.824, 9.927, 22.134], [9.487, 4.678, 21.035], [8.119, 8.177, 22.508], [8.361, 3.082, 18.361], [0.428, 8.174, 22.561], [2.751, 6.356, 18.368], [8.169, 6.358, 18.375], [3.777, 1.017, 18.8], [10.364, 0.471, 14.615], [6.994, 1.548, 17.999], [6.803, 4.542, 18.783], [8.075, 6.427, 20.552], [0.103, 6.427, 20.74], [5.677, 4.677, 22.559], [6.472, 6.706, 17.283], [0.973, 10.265, 17.902], [4.24, 4.677, 21.03], [5.675, 1.177, 22.561], [2.822, 2.923, 20.547], [2.868, 1.179, 22.51], [4.034, 4.674, 18.936], [8.073, 2.931, 20.55], [4.072, 6.274, 16.904], [5.355, 9.928, 20.742], [8.62, 6.739, 12.872], [4.438, 2.754, 14.596], [8.304, 5.054, 13.793], [5.37, 1.249, 15.283], [8.014, 10.454, 12.877], [1.6, 8.694, 15.148], [3.927, 9.734, 16.777], [8.829, 8.246, 18.952], [1.256, 3.743, 15.844], [4.053, 7.746, 14.706], [7.514, 3.933, 14.898], [4.292, 1.021, 12.594]]}, "structure_after_r2SCAN": {"cell_angstrom": [10.5, 10.5, 28.0], "elements": "O O O Si O O Si Si O O O O O O Si O O Si Si O O O Si O O Si Si Si Si O O O Si Si O O O O O O O O O Si O Si O O O O O O Si Si Si O Si O Si O Si O O Si O Si Si O O O O O O O Hf O O O Hf O O O Hf O O O O Hf Hf Hf O Hf Hf Hf O Hf Hf O Hf O Hf Hf O O O Hf Hf O O O O O Hf O O O Hf O O O Hf Hf O Hf O Hf Hf O O O O O O O O O Hf O O O O O O O Mg Mg O O O O O O W O W O", "tags": "001010111011001110000110000011110101011110001100110011000111111100001100212122211211121222112121112111212212211112122212222121111112221122221212111111111111", "positions_angstrom": [[1.993, 1.491, 9.032], [4.124, 2.274, 7.635], [2.87, 9.261, 13.005], [9.264, 4.665, 6.111], [8.625, 9.065, 10.266], [5.684, 2.677, 5.604], [4.755, 10.325, 9.701], [3.952, 4.611, 11.015], [7.934, 1.053, 10.22], [8.797, 4.752, 7.666], [7.322, 7.776, 12.206], [0.344, 5.566, 9.387], [2.145, 7.383, 8.095], [10.11, 0.345, 8.788], [6.632, 5.88, 10.173], [1.485, 0.78, 12.081], [3.52, 3.772, 9.704], [0.971, 0.713, 8.025], [4.201, 2.12, 6.029], [4.209, 0.537, 5.667], [8.827, 8.846, 6.12], [4.443, 3.427, 12.001], [8.66, 10.411, 9.359], [0.707, 1.694, 6.742], [6.186, 9.282, 6.1], [2.077, 8.446, 6.863], [9.853, 7.606, 6.43], [4.667, 9.713, 6.488], [5.08, 1.981, 11.631], [6.626, 2.113, 12.116], [8.213, 5.751, 10.781], [6.592, 4.676, 9.097], [0.854, 7.152, 9.06], [9.676, 5.031, 10.384], [7.365, 2.613, 7.734], [5.234, 5.621, 10.955], [4.688, 10.034, 8.077], [3.352, 10.004, 10.508], [1.511, 7.008, 13.228], [1.165, 7.556, 10.613], [0.488, 2.436, 13.941], [10.065, 7.369, 8.057], [2.804, 2.816, 5.456], [7.881, 3.848, 8.652], [4.976, 1.427, 10.101], [0.175, 1.131, 13.014], [1.689, 9.894, 7.467], [1.978, 3.761, 7.733], [10.445, 5.436, 11.818], [6.676, 7.382, 9.657], [3.549, 8.567, 6.187], [7.71, 10.076, 8.124], [2.905, -0.01, 12.01], [1.356, 6.361, 11.773], [2.926, 2.761, 8.602], [8.186, 3.61, 5.438], [1.425, 3.113, 6.348], [5.936, 9.575, 10.506], [7.945, 1.122, 11.862], [8.027, 1.739, 14.314], [7.151, 8.517, 10.788], [9.475, 1.633, 12.059], [6.201, 8.785, 17.375], [2.48, 8.114, 14.07], [9.304, 6.249, 5.694], [7.235, 2.443, 6.112], [7.643, 9.903, 6.513], [7.726, 0.898, 5.822], [9.019, 3.626, 9.847], [2.652, 5.45, 11.464], [0.268, 4.088, 5.777], [0.856, 7.983, 5.879], [7.955, 3.864, 22.108], [8.073, 3.737, 16.175], [1.41, 2.111, 21.732], [9.206, 0.418, 18.518], [7.952, 0.364, 22.103], [-0.061, 9.112, 20.346], [9.325, 7.361, 20.633], [0.661, 4.897, 15.148], [6.533, 7.941, 14.844], [-0.063, 2.113, 20.344], [0.164, 6.839, 15.501], [9.363, 7.492, 14.018], [9.295, 3.955, 18.553], [2.662, 9.119, 20.148], [3.756, 7.236, 18.539], [1.411, 9.112, 21.734], [1.411, 5.61, 21.727], [6.662, 5.611, 21.735], [8.842, 9.433, 16.064], [2.818, 2.098, 17.967], [4.077, 7.364, 20.63], [2.536, 8.845, 17.995], [2.705, 7.364, 22.1], [8.026, 9.269, 17.977], [5.306, 4.087, 16.969], [5.66, 3.484, 14.895], [6.658, 2.111, 21.732], [2.777, 3.244, 14.813], [8.002, 8.95, 14.144], [10.577, 0.139, 16.116], [0.262, 0.363, 22.16], [9.181, 6.168, 16.436], [2.706, 3.861, 22.098], [9.325, 0.362, 20.632], [5.212, 0.096, 16.846], [5.514, 7.365, 22.16], [5.187, 2.111, 20.342], [1.868, 1.369, 16.275], [9.995, 2.053, 16.45], [1.387, 6.988, 17.302], [5.103, 7.401, 16.098], [2.664, 5.613, 20.144], [1.618, 3.742, 17.339], [5.19, 5.613, 20.346], [4.072, 0.361, 20.632], [0.264, 3.864, 22.158], [4.418, 2.146, 16.776], [7.913, 9.112, 20.149], [6.66, 9.112, 21.732], [9.323, 3.862, 20.633], [7.956, 7.362, 22.106], [8.343, 2.245, 17.936], [0.264, 7.359, 22.158], [2.602, 5.594, 17.999], [8.093, 5.534, 17.94], [3.652, 0.265, 18.452], [10.3, -0.038, 14.044], [6.956, 0.787, 17.538], [6.742, 3.662, 18.23], [7.912, 5.612, 20.15], [-0.06, 5.611, 20.338], [5.513, 3.862, 22.157], [6.351, 5.899, 16.927], [0.869, 9.734, 17.644], [4.076, 3.862, 20.628], [5.511, 0.361, 22.158], [2.658, 2.107, 20.145], [2.704, 0.363, 22.108], [3.879, 3.869, 18.525], [7.909, 2.115, 20.148], [3.908, 5.538, 16.518], [5.192, 9.113, 20.339], [8.524, 6.292, 12.745], [4.308, 1.949, 14.644], [8.091, 4.522, 13.371], [5.387, 0.398, 15.003], [7.679, 10.238, 12.592], [1.379, 8.586, 15.172], [3.826, 9.027, 16.521], [8.741, 7.439, 18.544], [1.163, 3.19, 15.508], [3.765, 7.329, 14.554], [7.476, 3.353, 14.556], [4.099, 1.028, 12.553]]}, "run_times": ["melt and quench of 2 cells with the learned potential PET-MAD, 64 runs (156 atoms): 2,168 to 6,032 s each on 4 vCPUs (AMD EPYC, Intel Xeon).", "r²SCAN relaxation, 128 runs (156 atoms): 76 to 901 s each on 16 vCPUs (AMD EPYC, Intel Xeon).", "HSE06 single point, 4 runs (156 atoms): 387 to 695 s each on 16 vCPUs (AMD EPYC)."]}